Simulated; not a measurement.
{"formula": "Zr3SiC2", "space_group": "P6_3/mmc", "property": "orbital make-up of the electronic states", "method": {"name": "r²SCAN, with Löwdin's projections of the states", "program": "our DFT code", "known_error": "In our tests on 61 crystals, our DFT code and VASP agreed within 0.05 eV on a centre and 1 point on a share nine times in ten, but another choice of orbitals often changes a share by 10 to 60% of itself, and typically moves a centre by 0.1 eV, or by 0.3 for an early metal's d and 0.7 for a metal's p."}, "notes": ["Our DFT code projects the states on free atoms' orbitals, made orthogonal by Löwdin's method, and our own script averages over energy, so counts and shares are approximate.", "A shell's centre is the mean energy of the middle 80% of its filled states, over all its element's atoms, and its marks are the means around their 10% and 90% points. Its count includes its share of the bonds, so a formally empty shell has one too.", "Energies are from the Fermi level, and states are counted down to −17 eV. A shell may have gaps between its marks, so its centre is a mean and needn't be a level. Weight in a distant band can pull a mark far out, and the centre too.", "Densities of states are of both spins, and are converged to about 5%, except beside narrow peaks and in dips. Those at the Fermi level are averaged over about 0.1 eV, so beside a steep edge they take in its tail.", "The rest of the states lies in shells that aren't named, such as most elements' outer s, or in no orbital, as between the atoms. Most metals' empty p shells aren't projected on, so their neighbours' counts and shares take in part of that weight."], "values": {"filled_shells": {"Zr 4d": {"electrons_per_atom": 2.9, "centre_eV": null, "lower_mark_eV": null, "upper_mark_eV": -1.0}, "Si 3p": {"electrons_per_atom": 2.8, "centre_eV": -2.66, "lower_mark_eV": -5.4, "upper_mark_eV": -1.2}, "C 2p": {"electrons_per_atom": 3.3, "centre_eV": -3.13, "lower_mark_eV": -4.6, "upper_mark_eV": -2.0}}, "states_at_the_fermi_level_per_eV_per_atom": 0.28, "mean_states_per_eV_per_atom_in_ranges_from_the_fermi_level": {"−1.5 to 0 eV": 0.22, "−0.3 to 0 eV": 0.24, "0 to 0.3 eV": 0.33, "0 to 1.5 eV": 0.38}, "shares_at_the_fermi_level_percent": {"Zr 4d": 74, "Si 3p": 12, "C 2p": 8, "the rest": 5}, "states_at_the_fermi_level_per_eV_per_atom_of_its_element": {"Zr 4d": 0.42, "Si 3p": 0.21, "C 2p": 0.068}}, "structure": {"cell": {"a": 3.345, "c": 18.844}, "sites": [["Zr", "2a", 0, 0, 0], ["Zr", "4f", "1/3", "2/3", 0.1387], ["Si", "2b", 0, 0, 0.25], ["C", "4f", "1/3", "2/3", 0.5743]], "relaxed_in": "r²SCAN", "starting_structure": "a calculated one from the Alexandria database"}, "ground_state": {"method": "r²SCAN", "program": "our DFT code", "energy_above_hull_meV_per_atom": 76, "magnetic_order": "none"}, "notes_on_the_results": {"notes": ["Part of Zr 4d lies far down, among the s bands, which pull its lower mark down to −8.4 eV, and can pull its centre too, which comes out at −3.14 eV, so neither is given as a value.", "Within 1.5 eV of the Fermi level the density of states, per eV and atom and averaged over about 0.1 eV, is highest (0.56) at +1.45 eV. Within 1.5 eV of the Fermi level it is lowest (0.15) at −0.65 eV."]}, "run_times": {"this_property": ["Our DFT code, r²SCAN single point with density of states (12 atoms, 432 k-points, 2,116-point k-mesh for the density of states): 13 s on 16 vCPUs (AMD EPYC)."]}}